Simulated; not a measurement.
{"fragment": "CH3NC(CH3)NCH", "formula": "C4H7N2", "face": "CsCl-type RuSi(110)", "about": "Part of a network of reactions for the thermal atomic layer deposition of RuSi on itself. The slab was cut from the crystal at rev-vdW-DF2's lattice (a = 2.931 Å), and is 6.3 Å thick, with its lowest 50% of atoms held and Ru and Si outermost. In rev-vdW-DF2 it had the lowest surface energy of 8 endings of 5 low-index faces that aren't polar, each in its smallest cell, at chemical potentials midway between those of the film's equilibria with its two neighbouring solids. In rev-vdW-DF2's tests of this slab with Cl, CO and an adatom, a finer k-mesh than the energies' moved an energy of adsorption by up to 0.03 eV (1.5%), a wider cell (where the site was the same) by 0.02 eV (1.1%), and more held layers by 0.04 eV (2.2%), where the percentages are of those energies' mean size. The film is taken to be this form of the crystal, though it may grow in another, or be amorphous.", "method": "Plane-wave PAW DFT. rev-vdW-DF2 made the structures and vibrations, from starts that learned potentials proposed, and r²SCAN+rVV10, optB88-vdW and RPBE are single points on those structures. optB88-vdW is close kin to rev-vdW-DF2, so their agreement shows little, and RPBE has no dispersion, so it binds large fragments too weakly. A star marks what is adsorbed. Each fragment is alone in its cell on a clean face, where a film that grows is crowded and rough. Energies are electronic, with no zero-point energy unless they say so. The slab is Ru32Si32, with its lowest 32 atoms held, in a cell of 0.97 nm² by 25 Å, with a dipole correction. Its k-mesh is 2×2 shifted for structures and 3×3 for energies, which are extrapolated from a Gaussian smearing of 0.2 eV. Each energy had a search for lower electronic states. rev-vdW-DF2's also tested for a magnet, and the other methods have spin only where it found one. Free molecules and solids were relaxed in rev-vdW-DF2 too, in cells and meshes of their own, and each method has one cutoff for them and the slab. Atoms count as bonded within 1.22 times the sum of their covalent radii plus 0.1 Å, and hollows of different stacking aren't told apart. Wavenumbers are with the slab held still, so by the reduced mass the stretch of a bond to one of its atoms is too low, by up to about half where that atom is much the lighter.", "search": "The learned potential PET-MAD relaxed 112 starts, which were made by docking it at random sites. It then tried 96 changes to the lowest. Another learned potential relaxed 144 more starts. DFT relaxed 5 of the proposed structures.", "known_errors": ["Against 9 binding energies of H, O and small molecules on Ru, Rh and Ir, derived from measurements, the mean absolute error was 0.33 eV (29% of the mean size) in rev-vdW-DF2, 0.49 (43%) in r²SCAN+rVV10, 0.33 (29%) in optB88-vdW and 0.29 (25%) in RPBE. In rev-vdW-DF2, all of them were too strong. RPBE's error is mostly that of NH₃ and two alkanes, which it binds too weakly or not at all. In rev-vdW-DF2, 7 differences between them of over 0.2 eV (0.61 on average) were 25% off, and 100% had the right sign. So rev-vdW-DF2 missed our pass mark (0.2 eV and 25%, with differences under 50% off and 85% right in sign). Trends between faces are barely tested. No measured case had a halogen, a precursor or a large ligand, or was on Mo or a compound.", "A random 75 early fragments were searched again, about three times as hard and from another seed. In rev-vdW-DF2 that found a state over 0.1 eV lower (3% of a mean formation energy) in 6 of them, by at most 0.8 eV. The larger ones among them had had about 50 to 65 starts on PET-MAD, where later ones have 112."], "first_starts_that_became_something_else_on_PET-MAD": {"CH3CNCH3* + HCN*": 3, "CH3NC(CH3)NC* + H*": 2, "cyclo[C(CH3)N(CH3)CHN]*": 1}, "formation_energy_eV": {"reaction": "4 CH4(g) + 2 NH3(g) → CH3NC(CH3)NCH* + 7.5 H2(g)", "rev-vdW-DF2": 4.43, "r²SCAN+rVV10": 5.12, "optB88-vdW": 4.4, "RPBE": 6.59, "range": "2.19 eV, 43% of their mean size (0.72 eV without RPBE)", "signs": "agree"}, "in_rev-vdW-DF2": {"bonded": "C to 2 Ru; N to 1 Si; N to 1 Ru", "bonds_to_the_slab_Å": {"C1–Ru(s)": [2.09, 2.19], "N3–Si(s)": [1.83], "N9–Ru(s)": [2.17]}, "own_bonds_Å": {"C1–N3": 1.4, "N3–C4": 1.37, "C4–C5": 1.5, "C4–N9": 1.32, "N9–C10": 1.46}, "bader_charge_e": -0.89, "bader_charges_e": {"C1": 0.1, "N3": -1.45, "C4": 0.99, "C5": 0.03, "N9": -1.08, "C10": 0.33}, "work_function_eV": {"clean": 5.14, "with_it": 3.76}, "d_band_centre_of_the_bonded_atoms_when_clean_eV": -1.33, "largest_move_of_a_slab_atom_Å": 0.27, "poses_and_their_eV_above_it_on_the_structures_mesh": [["C to 2 Ru; N to 1 Si; N to 1 Ru", 0.0], ["C to 1 Ru and 1 Si; N to 1 Ru and 1 Si; N to 1 Ru", 0.09], ["C to 1 Ru; N to 1 Si; N to 1 Ru", 0.14], ["C to 1 Ru and 1 Si; N to 1 Ru and 1 Si; N to 1 Ru", 0.26]], "structure_Å": "C1 0.00 0.00 1.50; H2 -0.49 0.29 2.45; N3 0.86 -1.10 1.55; C4 1.08 -2.08 2.48; C5 0.50 -1.94 3.85; H6 -0.16 -1.07 3.90; H7 1.30 -1.81 4.61; H8 -0.08 -2.83 4.12; N9 1.78 -3.12 2.06; C10 2.10 -4.18 3.02; H11 1.43 -5.04 2.86; H12 3.13 -4.52 2.83; H13 2.02 -3.85 4.06; Ru(s) 0.47 1.30 -0.06; Ru(s) -1.19 -0.98 -0.05; Si(s) 1.61 -1.16 -0.11; Ru(s) 2.28 -3.53 -0.01"}, "run_times": ["a search for a fragment's poses with the learned potential PET-MAD (77 atoms): 634 s on 16 vCPUs (Intel Xeon).", "relaxations with a learned potential, and not DFT (77 atoms): 29 s on one shared H100.", "rev-vdW-DF2 relaxation of a slab, 6 runs (64 to 77 atoms): 22 to 209 s each on 16 vCPUs (AMD EPYC, Intel Xeon).", "rev-vdW-DF2 single point on a slab, with a search for lower electronic states, 4 runs (64 to 77 atoms): 13 to 183 s each on 16 vCPUs (AMD EPYC).", "r²SCAN+rVV10 single point on a slab, with a search for lower electronic states, 2 runs (64 to 77 atoms): 79 to 108 s each on 16 vCPUs (AMD EPYC).", "optB88-vdW single point on a slab, with a search for lower electronic states, 2 runs (64 to 77 atoms): 22 to 43 s each on 16 vCPUs (AMD EPYC).", "RPBE single point on a slab, with a search for lower electronic states, 2 runs (64 to 77 atoms): 19 to 44 s each on 16 vCPUs (AMD EPYC, Intel Xeon).", "rev-vdW-DF2 force constants of an adsorbate by finite differences in the DFT code, 3 runs (77 atoms): 299 to 552 s each on 16 vCPUs (AMD EPYC, Intel Xeon)."]}